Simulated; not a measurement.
{"formula": "TlSc2PuO8", "space_group": "Cmmm", "property": "relaxed structure and formation energy", "method": {"name": "r²SCAN", "program": "dft", "known_error": "On compounds of Pa to Cm in our tests, with or without rVV10, it missed over 50 measured formation enthalpies by 0.07 to 0.08 eV per atom and 147 volumes by 2.2% on average."}, "notes": ["A learned potential took the relaxation's first steps, and DFT finished it. No distortion of lower symmetry was looked for, except any that an order of spins or orbitals brings, so the crystal may be unstable against one.", "The values with spin–orbit coupling rest on a further run, with no atom moved and the spins started along c. All the others leave it out. With Pa to Cm we haven't tested the coupling's effect on the formation energy against measurement, and it can differ much between functionals and between programs.", "The hull is built from a list of measured and predicted phases of these elements, in the same method. Most of those were relaxed by a learned potential and then loosely by DFT, which in a few left the potential's cell as it was.", "In our tests the cohesive energies of 22 transition metals missed by 0.4 eV per atom on average, and a compound carries its elements' errors in proportion.", "In our tests the cohesive energies of Th to Cm missed by up to 1 eV per atom.", "Without spin–orbit coupling, which lowers free atoms of Tl, Pb, Bi and Po, the cohesive energy is too high.", "The density takes Pu's mass number as 244.", "A label such as O1 counts that element's sites, in the structure's order.", "Our list of phases has no other structure of this formula, so none was compared.", "A partly filled 5f shell has several states in r²SCAN, and a calculation can end in one that is up to 0.1 eV per atom above the lowest, with another gap and another ranking of the magnetic orders.", "The moments on plutonium are the spins alone, without the orbital moment, which opposes the spin and is usually as large or larger. The real moments on plutonium, and their order, may be quite different, or they may vanish.", "Plutonium has no stable isotope, so this crystal is radioactive.", "Its gap is called direct or indirect in the zone of the magnetic cell, which is twice as large as the crystal's primitive cell and folds its bands. r²SCAN puts the filled 5f levels of plutonium too high and the empty ones too low, so the real gap may be much wider than r²SCAN's, as it was by 1.5 to 2 eV in our tests of three dioxides.", "With spin–orbit coupling a gap in r²SCAN is usually too narrow, so it needn't be nearer the real one than the gap without.", "r²SCAN can choose the wrong magnetic order, or give one to a crystal that really has none."], "values": {"formation_energy_eV_per_atom": -2.589, "energy_above_hull_meV_per_atom": 80, "cohesive_energy_eV_per_atom": 5.6, "band_gap_eV": 1.46, "gap_is_direct": true, "least_direct_gap_eV": 1.46, "density_g_per_cm3": 7.06, "volume_Å3_per_atom": 13.06, "magnetic_order": "antiferromagnetic", "kind_of_order_is_decided_in_this_method": true, "net_moment_μB_per_formula_unit": 0.0, "formation_energy_with_spin_orbit_eV_per_atom": -2.636, "band_gap_with_spin_orbit_eV": 1.13, "dimensions_of_bonding": 3, "is_polar": false, "nearest_neighbours_Å": {"Pu–O": 1.99, "Sc–O": 2.07, "Tl–O": 2.07}, "neighbours": {"Tl": "6 O (2 at 2.07 and 4 at 2.37 Å, the nearest two 180° apart)", "Sc": "6 O (2 at 2.07, 2 at 2.11 and 2 at 2.20 Å) [ScO₆ octahedron, angles 75 to 104°]", "Pu": "6 O (2 at 1.99 and 4 at 2.01 Å) [PuO₆ octahedron]", "O1": "2 Sc at 2.07 Å and 1 Tl at 2.07 Å", "O2": "1 Pu at 1.99 Å and 2 Sc at 2.20 Å", "O3": "1 Pu at 2.01 Å, 1 Sc at 2.11 Å and 1 Tl at 2.37 Å"}, "shortest_distances_of_other_pairs_Å": {"Sc–Sc": 3.28, "Tl–Pu": 3.37, "Tl–Sc": 3.72, "Sc–Pu": 3.76}, "lowest_mixture_of_other_formulas": [{"formula": "Sc2O3", "space_group": "Ia-3", "share_of_atoms": 0.417, "formation_energy_eV_per_atom": -3.857, "structure_is_from": "the Materials Project"}, {"formula": "PuO2", "space_group": "Fm-3m", "share_of_atoms": 0.25, "formation_energy_eV_per_atom": -3.581, "structure_is_from": "the Materials Project"}, {"formula": "Tl2O3", "space_group": "Ia-3", "share_of_atoms": 0.208, "formation_energy_eV_per_atom": -0.783, "structure_is_from": "the Materials Project"}, {"formula": "O2", "space_group": "C2/m", "share_of_atoms": 0.125, "formation_energy_eV_per_atom": -0.028, "structure_is_from": "the Materials Project"}], "energy_above_that_mixture_meV_per_atom": 80}, "structure": {"cell": {"a": 6.682, "b": 6.953, "c": 6.746}, "sites": [["Tl", "2a", 0, 0, 0], ["Sc", "4l", 0, 0.5, 0.243], ["Pu", "2d", 0, 0, 0.5], ["O", "4g", 0.3104, 0, 0], ["O", "4h", 0.2973, 0, 0.5], ["O", "8n", 0, 0.1997, 0.2849]], "relaxed_in": "r²SCAN", "before_relaxation": {"source": "a calculated one from the Alexandria database", "space_group": "Cmmm", "cell": {"a": 6.763, "b": 7.04, "c": 6.785}, "sites": [["Tl", "2a", 0, 0, 0], ["Sc", "4l", 0, 0.5, 0.2432], ["Pu", "2d", 0, 0, 0.5], ["O", "4g", 0.3118, 0, 0], ["O", "4h", 0.297, 0, 0.5], ["O", "8n", 0, 0.2001, 0.2853]]}}, "notes_on_the_results": {"notes": ["Through its 6 O, Tl shares edges with 2 Pu, and corners with 8 Sc. Through its 6 O, Sc shares edges with 2 Sc, and corners with 4 Tl and 4 Pu. Through its 6 O, Pu shares edges with 2 Tl, and corners with 8 Sc.", "The formation energy is relative to hcp Tl, hcp Sc (ferromagnetic in r²SCAN, unlike the real metal; the moments lower that metal by about 40 meV per Sc atom), distorted δ-Pu (not its usual form, antiferromagnetic in r²SCAN, unlike the real metal) and O₂ molecules."]}, "run_times": {"relaxation_and_ground_state": ["The learned potential PET-OMat, first guess at the structure, which DFT may not use (12 atoms): 6 s on 4 vCPUs (AMD EPYC).", "r²SCAN single point, 10 runs: from 11 s (12 atoms, 72 k-points, light settings) to 75 s (12 atoms, 256 k-points, spin-polarised) on 4 vCPUs (Intel Xeon), summing to 6.9 min.", "r²SCAN single point, 7 runs (spin-polarised): from 14 s (24 atoms, 128 k-points) to 34 s (24 atoms, 36 k-points, light settings) on 16 vCPUs, summing to 2.7 min.", "r²SCAN relaxation (12 atoms, 72 k-points, spin-polarised, 7 steps): 41 s on 16 vCPUs (Intel Xeon).", "r²SCAN single point with band energies, 4 runs (24 atoms, spin-polarised): from 9 s (24 k-points, bands at 13 k-points) to 85 s (128 k-points, bands at 24 k-points) on 16 vCPUs, summing to 3.3 min.", "r²SCAN+SOC single point with band energies, 2 runs (24 atoms, 24 k-points): 4.3 min (bands at 13 k-points) and 21 min (with a search for the band edges over many further k-points) on 16 vCPUs (Intel Xeon).", "Together these used 9.1 vCPU-hours."]}}